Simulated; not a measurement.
{"formula": "B2O3", "space_group": "Cmc2_1", "property": "quasiparticle band gap", "method": {"name": "G₀W₀ from r²SCAN, without phonons or spin–orbit coupling", "program": "dft", "known_error": "In our tests on 11 crystals to which it gave over 7 eV, G₀W₀ from r²SCAN missed the measured band gap by 0.45 eV on average and by up to 0.9, and was too wide in all five oxides and too narrow in three of four fluorides."}, "notes": ["Excitons absorb light below this gap: by some tens of meV in a covalent semiconductor, by up to several tenths of an eV in an oxide, and by 1 to 4 eV where molecular ions or separate groups, such as NO₂⁻ or VO₄³⁻, hold them.", "The DFT code gives the quasiparticle levels, and our own scripts extrapolate them in plane waves and k-points and interpolate them onto a denser mesh of k-points.", "Coordinates of k are in the reciprocal axes of the conventional cell.", "The remaining notes are on the crystal's structure and ground state.", "The measured crystal that matches it was made under high pressure, and may be only metastable at normal pressure.", "A real form can lie above another if it is made at high pressure or temperature. DFT can also misrank two forms, as r²SCAN puts rutile above anatase, and hcp Co above bcc."], "caution": "The crystal's structure or ground state is in some doubt; see the notes after the results.", "structure": {"cell": {"a": 7.809, "b": 4.617, "c": 4.132}, "sites": [["B", "8b", 0.1651, 0.1591, 0], ["O", "4a", 0, 0.2453, 0.9325], ["O", "8b", 0.2091, 0.1304, 0.3505]], "relaxed_in": "r²SCAN", "starting_structure": "a measured one from the Crystallography Open Database"}, "values": {"band_gap_eV": 12.09, "gap_type": "indirect", "valence_top_at": "near k = (0, 0.26, 0.35)", "conduction_bottom_at": "Γ", "least_direct_gap_eV": 12.36, "least_direct_gap_at": "Γ", "numerical_error_eV": 0.07, "quasiparticle_weight_at_valence_top": 0.83, "quasiparticle_weight_at_conduction_bottom": 0.88, "gap_between_the_same_states_in_r²SCAN_eV": 9.36, "gap_between_the_same_states_with_bare_exchange_eV": 20.0}, "measured": ["Measured on B2O3 (phase not stated): band gap 9.0 eV.", "Measured on B2O3 (amorphous): optical gap 7.2 eV (UV absorption edge)."], "ground_state": {"method": "r²SCAN", "program": "dft", "energy_above_hull_meV_per_atom": 11, "band_gap_eV": 9.36, "magnetic_order": "none"}, "notes_on_the_results": {"notes": ["On 105 k-points, with the screening and the empty bands cut off at 100 eV, G₀W₀'s gap is an unconverged 11.50 eV. Extrapolating the mesh, from 48 and 105 points, changes that by +0.01 eV. Extrapolating the basis, by runs with harder PAW files and cutoffs of up to 400 eV on a coarser mesh, and by a remainder that is fitted to higher cutoffs in small cells, changes it by +0.59 eV. An edge lies between the mesh's points, where the correction is interpolated. The numerical error is about ±0.07 eV, mostly from the basis.", "Leaving out phonons usually makes so wide a gap wider than the real one, but G₀W₀ itself can fall short here, and the two errors then partly cancel: against measured gaps with the phonons' narrowing removed, G₀W₀ from r²SCAN was 0.3 eV too narrow in MgO and 0.9 in LiF.", "The remaining notes are on the crystal's structure and ground state.", "The crystal lies 11 meV per atom above another structure of this formula, a measured one (COD 1510796) in space group P3_121."]}, "run_times": {"this_property": ["G₀W₀@r²SCAN quasiparticle energies with their ground state, 6 runs (10 atoms): from 5 s (2×2×2 k-mesh, 193 bands, 100 eV screening cutoff) to 57 s (2×2×2 k-mesh, 1,377 bands, 400 eV screening cutoff) on 4 vCPUs (AMD EPYC), summing to 2.2 min.", "r²SCAN single point with band energies (10 atoms, 120 k-points, bands at 34 k-points): 6 s on 4 vCPUs (AMD EPYC).", "Together these used 9.4 vCPU-minutes."]}}